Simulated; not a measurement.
{"material": "Mg₀.₃₁₂₅Zn₀.₆₈₇₅O/Mg₀.₁₂₅Zn₀.₈₇₅O on GaN(0001)", "family": "junctions of wurtzite nitrides and oxides", "design": {"substrate": "GaN", "face": "0001", "first": "Mg0.3125Zn0.6875O", "second": "Mg0.125Zn0.875O"}, "junction": "Mg₀.₃₁₂₅Zn₀.₆₈₇₅O/Mg₀.₁₂₅Zn₀.₈₇₅O on GaN(0001)", "substrate": "GaN", "face": "0001", "method": "VASP. Each layer is strained to the substrate's lattice and relaxed in r²SCAN+rVV10. Its band edges are HSE06's, plus the shift that spin–orbit coupling gives the valence edge in r²SCAN. A superlattice of the two, relaxed in r²SCAN, lines them up. An alloy's conduction edge is the centre of its lowest unfolded valley.", "check_against_measurements": {"summary": "Against ten measured wurtzite junctions, all with GaN or ZnO as one side, changes in the barrier for holes were worse than predicting none. That comes from ScAlN on GaN, which missed a second-hand value (Jin et al., 2020, as quoted by Lonergan et al., 2026) by 0.79 eV. Our DFT code gives the same barrier within 0.01, and the cause is unchecked. Scandium was left out of these rules after that was seen. The other nine missed by 0.07 on average, where their measured barriers average only 0.11 and none is over 0.25, so they miss the bar too. Of four barriers for electrons, two came out at about half the measured value, and one at over twice it. Larger barriers are unchecked, and the gaps weren't scored.", "properties": {"barrier for electrons": {"bar": "missed, with only four measured junctions against the six needed, which were 0.18 eV off on barriers that average 0.33", "least_change_taken_as_resolved": "0.35 eV"}, "barrier for holes": {"bar": "missed, with an error in a change of 0.25 eV, or 0.09 without one junction with scandium, where predicting no change has 0.17 and the bar is half of that", "least_change_taken_as_resolved": "0.35 eV"}}, "failed": {"barrier for holes, counting one junction with scandium, which was then left out of the family": "an error in a change of 0.25 eV, against a bar of 0.09 and 0.17 for predicting no change"}}, "limits": "The atoms are at rest and the interfaces abrupt. Each layer is taken as coherent and uniform, whether or not it could be grown so. This method's gaps are mostly too small, by up to about 0.3 eV in cubic III–V compounds, 0.5 in cubic II–VI ones and 0.9 in ZnO, so it can close a narrow gap that is really open. On this polar face the layers' polarisation gives them fields. The barriers are the steps at the interfaces, without those. An alloy's small cell can split its top valence bands without any strain, which lifts its valence edge. The small cell also mixes the valleys, so the conduction edge can lie 0.3 eV above the cell's lowest level, and is then uncertain by about 0.1. The line-up is the mean over two cuts of the alloy's cell, of which the first is shown.", "definition": "A barrier is the step in energy that a carrier meets in passing from the first layer into the second, as the mean of the superlattice's two interfaces. For electrons it is the second layer's conduction edge less the first's, and for holes the first layer's valence edge less the second's.", "barriers_eV": {"HSE06": {"electrons": -0.268, "holes": -0.143}, "HSE06 with spin–orbit coupling": {"electrons": -0.268, "holes": -0.145}}, "alignment_as_calculated": "of type I, with both carriers in the second layer, though its smaller barrier is near enough to zero for the method's error to change the type", "fields_along_0001_in_the_superlattices_layers_MV_per_cm": [0.4, -0.7], "first_layer": {"material": "Mg0.3125Zn0.6875O", "cell": "one special quasirandom structure of 32 atoms", "unstrained_a_by_Vegards_law_A": 3.23, "mean_strain_in_plane_percent": -1.49, "strain_along_growth_axis_percent": 1.05, "mean_tensile_stress_in_plane_GPa": -4.2, "mean_bond_lengths_A": {"Mg–O": 1.946, "Zn–O": 1.962}, "band_gap_eV": {"HSE06": 3.155, "HSE06 with spin–orbit coupling": 3.141}, "HSE06_valleys_above_conduction_edge_eV": {"Γ": [0.0], "U": [4.47, 4.47, 4.47], "M": [5.21, 5.2, 5.2], "K": [5.91]}, "r2SCAN_splitting_of_top_two_valence_bands_by_strain_and_the_cells_low_symmetry_eV": 0.031, "structure_before_relaxing": {"cell_A": [[6.364, 0.0, 0.0], [-3.182, 5.511, 0.0], [0.0, 0.0, 10.512]], "symbols": ["Mg", "O", "Zn", "O", "Mg", "O", "Zn", "O", "Mg", "O", "Zn", "O", "Zn", "O", "Zn", "O", "Zn", "O", "Mg", "O", "Zn", "O", "Zn", "O", "Mg", "O", "Zn", "O", "Zn", "O", "Zn", "O"], "positions_A": [[0.0, 1.837, 1.314], [0.0, 1.837, 3.285], [1.591, 0.919, 3.942], [1.591, 0.919, 0.657], [0.0, 1.837, 6.57], [0.0, 1.837, 8.541], [1.591, 0.919, 9.198], [1.591, 0.919, 5.913], [-1.591, 4.593, 1.314], [-1.591, 4.593, 3.285], [0.0, 3.674, 3.942], [0.0, 3.674, 0.657], [-1.591, 4.593, 6.57], [-1.591, 4.593, 8.541], [0.0, 3.674, 9.198], [0.0, 3.674, 5.913], [3.182, 1.837, 1.314], [3.182, 1.837, 3.285], [4.773, 0.919, 3.942], [4.773, 0.919, 0.657], [3.182, 1.837, 6.57], [3.182, 1.837, 8.541], [4.773, 0.919, 9.198], [4.773, 0.919, 5.913], [1.591, 4.593, 1.314], [1.591, 4.593, 3.285], [3.182, 3.674, 3.942], [3.182, 3.674, 0.657], [1.591, 4.593, 6.57], [1.591, 4.593, 8.541], [3.182, 3.674, 9.198], [3.182, 3.674, 5.913]]}, "structure_after_relaxing": {"cell_A": [[6.364, 0.0, 0.0], [-3.182, 5.511, 0.0], [0.0, 0.0, 10.527]], "symbols": ["Mg", "O", "Zn", "O", "Mg", "O", "Zn", "O", "Mg", "O", "Zn", "O", "Zn", "O", "Zn", "O", "Zn", "O", "Mg", "O", "Zn", "O", "Zn", "O", "Mg", "O", "Zn", "O", "Zn", "O", "Zn", "O"], "positions_A": [[0.006, 1.848, 1.311], [-0.017, 1.83, 3.272], [1.585, 0.921, 3.951], [1.58, 0.912, 0.666], [0.0, 1.837, 6.589], [0.001, 1.837, 8.544], [1.592, 0.922, 9.231], [1.582, 0.925, 5.919], [-1.584, 4.588, 1.304], [-1.591, 4.591, 3.264], [0.006, 3.673, 3.955], [0.0, 3.674, 0.67], [-1.585, 4.596, 6.58], [-1.589, 4.593, 8.551], [-0.0, 3.669, 9.236], [0.004, 3.664, 5.922], [3.18, 1.838, 1.307], [3.186, 1.832, 3.283], [4.766, 0.914, 3.95], [4.788, 0.913, 0.675], [3.189, 1.827, 6.578], [3.184, 1.834, 8.547], [4.775, 0.924, 9.237], [4.789, 0.926, 5.904], [1.586, 4.585, 1.302], [1.587, 4.605, 3.261], [3.172, 3.677, 3.945], [3.184, 3.686, 0.663], [1.586, 4.604, 6.59], [1.591, 4.595, 8.558], [3.184, 3.669, 9.225], [3.18, 3.675, 5.915]]}}, "second_layer": {"material": "Mg0.125Zn0.875O", "cell": "one special quasirandom structure of 32 atoms", "unstrained_a_by_Vegards_law_A": 3.229, "mean_strain_in_plane_percent": -1.46, "strain_along_growth_axis_percent": 1.32, "mean_tensile_stress_in_plane_GPa": -3.5, "mean_bond_lengths_A": {"Mg–O": 1.947, "Zn–O": 1.961}, "band_gap_eV": {"HSE06": 2.743, "HSE06 with spin–orbit coupling": 2.728}, "HSE06_valleys_above_conduction_edge_eV": {"Γ": [0.0], "U": [4.64, 4.65, 4.64], "M": [5.33, 5.35, 5.33], "K": [6.29]}, "r2SCAN_splitting_of_top_two_valence_bands_by_strain_and_the_cells_low_symmetry_eV": 0.03, "structure_before_relaxing": {"cell_A": [[6.364, 0.0, 0.0], [-3.182, 5.511, 0.0], [0.0, 0.0, 10.516]], "symbols": ["Mg", "O", "Zn", "O", "Zn", "O", "Zn", "O", "Zn", "O", "Mg", "O", "Zn", "O", "Zn", "O", "Zn", "O", "Zn", "O", "Zn", "O", "Zn", "O", "Zn", "O", "Zn", "O", "Zn", "O", "Zn", "O"], "positions_A": [[0.0, 1.837, 1.315], [0.0, 1.837, 3.286], [1.591, 0.919, 3.944], [1.591, 0.919, 0.657], [0.0, 1.837, 6.573], [0.0, 1.837, 8.544], [1.591, 0.919, 9.202], [1.591, 0.919, 5.915], [-1.591, 4.593, 1.315], [-1.591, 4.593, 3.286], [0.0, 3.674, 3.944], [0.0, 3.674, 0.657], [-1.591, 4.593, 6.573], [-1.591, 4.593, 8.544], [0.0, 3.674, 9.202], [0.0, 3.674, 5.915], [3.182, 1.837, 1.315], [3.182, 1.837, 3.286], [4.773, 0.919, 3.944], [4.773, 0.919, 0.657], [3.182, 1.837, 6.573], [3.182, 1.837, 8.544], [4.773, 0.919, 9.202], [4.773, 0.919, 5.915], [1.591, 4.593, 1.315], [1.591, 4.593, 3.286], [3.182, 3.674, 3.944], [3.182, 3.674, 0.657], [1.591, 4.593, 6.573], [1.591, 4.593, 8.544], [3.182, 3.674, 9.202], [3.182, 3.674, 5.915]]}, "structure_after_relaxing": {"cell_A": [[6.364, 0.0, 0.0], [-3.182, 5.511, 0.0], [0.0, 0.0, 10.562]], "symbols": ["Mg", "O", "Zn", "O", "Zn", "O", "Zn", "O", "Zn", "O", "Mg", "O", "Zn", "O", "Zn", "O", "Zn", "O", "Zn", "O", "Zn", "O", "Zn", "O", "Zn", "O", "Zn", "O", "Zn", "O", "Zn", "O"], "positions_A": [[0.0, 1.828, 1.321], [-0.0, 1.856, 3.274], [1.576, 0.921, 3.963], [1.583, 0.92, 0.656], [-0.0, 1.843, 6.623], [-0.0, 1.837, 8.585], [1.597, 0.916, 9.255], [1.587, 0.919, 5.93], [-1.586, 4.595, 1.33], [-1.579, 4.59, 3.296], [0.0, 3.674, 3.969], [0.0, 3.658, 0.664], [-1.588, 4.591, 6.613], [-1.59, 4.591, 8.575], [-0.0, 3.679, 9.263], [-0.0, 3.674, 5.922], [3.182, 1.827, 1.324], [3.182, 1.835, 3.292], [4.788, 0.921, 3.963], [4.781, 0.92, 0.656], [3.182, 1.838, 6.599], [3.182, 1.838, 8.567], [4.767, 0.916, 9.255], [4.777, 0.919, 5.93], [1.586, 4.596, 1.33], [1.579, 4.59, 3.296], [3.182, 3.683, 3.954], [3.182, 3.673, 0.655], [1.588, 4.591, 6.613], [1.59, 4.591, 8.575], [3.182, 3.673, 9.253], [3.182, 3.678, 5.925]]}}, "superlattice_before_relaxing": {"cell_A": [[6.364, 0.0, 0.0], [-3.182, 5.511, 0.0], [0.0, 0.0, 31.634]], "symbols": ["Mg", "O", "Zn", "O", "Mg", "O", "Zn", "O", "Mg", "O", "Zn", "O", "Zn", "O", "Zn", "O", "Zn", "O", "Mg", "O", "Zn", "O", "Zn", "O", "Mg", "O", "Zn", "O", "Zn", "O", "Zn", "O", "Mg", "O", "Zn", "O", "Mg", "O", "Zn", "O", "Zn", "O", "Mg", "O", "Mg", "O", "Zn", "O", "Mg", "O", "Zn", "O", "Zn", "O", "Zn", "O", "Zn", "O", "Mg", "O", "Zn", "O", "Zn", "O", "Zn", "O", "Zn", "O", "Zn", "O", "Zn", "O", "Zn", "O", "Zn", "O", "Zn", "O", "Zn", "O", "Mg", "O", "Zn", "O", "Zn", "O", "Mg", "O", "Zn", "O", "Zn", "O", "Zn", "O", "Zn", "O"], "positions_A": [[0.006, 1.848, 1.311], [-0.017, 1.83, 3.272], [1.585, 0.921, 3.951], [1.58, 0.912, 0.666], [0.0, 1.837, 6.589], [0.001, 1.837, 8.544], [1.592, 0.922, 9.231], [1.582, 0.925, 5.919], [-1.584, 4.588, 1.304], [-1.591, 4.591, 3.264], [0.006, 3.673, 3.955], [0.0, 3.674, 0.67], [-1.585, 4.596, 6.58], [-1.589, 4.593, 8.551], [-0.0, 3.669, 9.236], [0.004, 3.664, 5.922], [3.18, 1.838, 1.307], [3.186, 1.832, 3.283], [4.766, 0.914, 3.95], [4.788, 0.913, 0.675], [3.189, 1.827, 6.578], [3.184, 1.834, 8.547], [4.775, 0.924, 9.237], [4.789, 0.926, 5.904], [1.586, 4.585, 1.302], [1.587, 4.605, 3.261], [3.172, 3.677, 3.945], [3.184, 3.686, 0.663], [1.586, 4.604, 6.59], [1.591, 4.595, 8.558], [3.184, 3.669, 9.225], [3.18, 3.675, 5.915], [0.006, 1.848, 11.839], [-0.017, 1.83, 13.8], [1.585, 0.921, 14.479], [1.58, 0.912, 11.194], [-1.584, 4.588, 11.831], [-1.591, 4.591, 13.791], [0.006, 3.673, 14.483], [0.0, 3.674, 11.198], [3.18, 1.838, 11.834], [3.186, 1.832, 13.81], [4.766, 0.914, 14.477], [4.788, 0.913, 11.202], [1.586, 4.585, 11.829], [1.587, 4.605, 13.789], [3.172, 3.677, 14.472], [3.184, 3.686, 11.19], [0.0, 1.828, 17.112], [-0.0, 1.856, 19.065], [1.576, 0.921, 19.754], [1.583, 0.92, 16.447], [-0.0, 1.843, 22.414], [-0.0, 1.837, 24.376], [1.597, 0.916, 25.046], [1.587, 0.919, 21.721], [-1.586, 4.595, 17.121], [-1.579, 4.59, 19.087], [0.0, 3.674, 19.76], [0.0, 3.658, 16.455], [-1.588, 4.591, 22.404], [-1.59, 4.591, 24.366], [-0.0, 3.679, 25.054], [-0.0, 3.674, 21.713], [3.182, 1.827, 17.115], [3.182, 1.835, 19.083], [4.788, 0.921, 19.754], [4.781, 0.92, 16.447], [3.182, 1.838, 22.39], [3.182, 1.838, 24.357], [4.767, 0.916, 25.046], [4.777, 0.919, 21.721], [1.586, 4.596, 17.121], [1.579, 4.59, 19.087], [3.182, 3.683, 19.745], [3.182, 3.673, 16.446], [1.588, 4.591, 22.404], [1.59, 4.591, 24.366], [3.182, 3.673, 25.044], [3.182, 3.678, 21.716], [0.0, 1.828, 27.674], [-0.0, 1.856, 29.627], [1.576, 0.921, 30.316], [1.583, 0.92, 27.009], [-1.586, 4.595, 27.683], [-1.579, 4.59, 29.649], [0.0, 3.674, 30.322], [0.0, 3.658, 27.017], [3.182, 1.827, 27.677], [3.182, 1.835, 29.645], [4.788, 0.921, 30.316], [4.781, 0.92, 27.009], [1.586, 4.596, 27.683], [1.579, 4.59, 29.649], [3.182, 3.683, 30.307], [3.182, 3.673, 27.008]]}, "superlattice_after_relaxing": {"cell_A": [[6.364, 0.0, 0.0], [-3.182, 5.511, 0.0], [0.0, 0.0, 31.634]], "symbols": ["Mg", "O", "Zn", "O", "Mg", "O", "Zn", "O", "Mg", "O", "Zn", "O", "Zn", "O", "Zn", "O", "Zn", "O", "Mg", "O", "Zn", "O", "Zn", "O", "Mg", "O", "Zn", "O", "Zn", "O", "Zn", "O", "Mg", "O", "Zn", "O", "Mg", "O", "Zn", "O", "Zn", "O", "Mg", "O", "Mg", "O", "Zn", "O", "Mg", "O", "Zn", "O", "Zn", "O", "Zn", "O", "Zn", "O", "Mg", "O", "Zn", "O", "Zn", "O", "Zn", "O", "Zn", "O", "Zn", "O", "Zn", "O", "Zn", "O", "Zn", "O", "Zn", "O", "Zn", "O", "Mg", "O", "Zn", "O", "Zn", "O", "Mg", "O", "Zn", "O", "Zn", "O", "Zn", "O", "Zn", "O"], "positions_A": [[0.006, 1.854, 1.302], [-0.02, 1.83, 3.261], [1.583, 0.922, 3.943], [1.577, 0.91, 0.658], [-0.003, 1.837, 6.587], [-0.001, 1.837, 8.541], [1.591, 0.923, 9.233], [1.577, 0.927, 5.914], [-1.577, 4.585, 1.295], [-1.592, 4.592, 3.254], [0.005, 3.672, 3.946], [0.001, 3.673, 0.633], [-1.585, 4.597, 6.578], [-1.588, 4.594, 8.551], [-0.0, 3.669, 9.24], [0.002, 3.661, 5.916], [3.182, 1.837, 1.296], [3.188, 1.831, 3.274], [4.766, 0.914, 3.943], [4.793, 0.909, 0.665], [3.187, 1.827, 6.575], [3.184, 1.834, 8.547], [4.775, 0.924, 9.244], [4.789, 0.927, 5.897], [1.581, 4.58, 1.295], [1.586, 4.608, 3.252], [3.171, 3.678, 3.94], [3.184, 3.69, 0.657], [1.583, 4.605, 6.587], [1.589, 4.596, 8.557], [3.183, 3.67, 9.223], [3.179, 3.676, 5.911], [0.006, 1.846, 11.843], [-0.02, 1.828, 13.8], [1.584, 0.92, 14.478], [1.579, 0.91, 11.198], [-1.583, 4.587, 11.831], [-1.591, 4.591, 13.787], [0.004, 3.673, 14.483], [0.001, 3.672, 11.204], [3.181, 1.838, 11.842], [3.188, 1.831, 13.816], [4.766, 0.913, 14.478], [4.791, 0.909, 11.21], [1.587, 4.581, 11.832], [1.585, 4.607, 13.789], [3.172, 3.679, 14.471], [3.185, 3.687, 11.192], [-0.001, 1.829, 17.116], [0.001, 1.857, 19.07], [1.578, 0.919, 19.756], [1.58, 0.924, 16.447], [-0.0, 1.844, 22.414], [-0.001, 1.839, 24.381], [1.595, 0.917, 25.049], [1.587, 0.919, 21.727], [-1.586, 4.596, 17.114], [-1.578, 4.588, 19.086], [0.0, 3.674, 19.757], [0.002, 3.657, 16.453], [-1.587, 4.591, 22.407], [-1.589, 4.592, 24.373], [-0.001, 3.678, 25.063], [-0.0, 3.674, 21.711], [3.189, 1.826, 17.111], [3.183, 1.836, 19.085], [4.787, 0.92, 19.757], [4.789, 0.925, 16.43], [3.181, 1.838, 22.397], [3.181, 1.837, 24.366], [4.768, 0.917, 25.049], [4.776, 0.919, 21.728], [1.588, 4.604, 17.117], [1.578, 4.589, 19.088], [3.182, 3.682, 19.751], [3.181, 3.674, 16.442], [1.586, 4.591, 22.407], [1.588, 4.592, 24.373], [3.181, 3.674, 25.045], [3.182, 3.677, 21.725], [-0.0, 1.826, 27.68], [0.0, 1.853, 29.634], [1.581, 0.921, 30.325], [1.58, 0.922, 27.016], [-1.588, 4.596, 27.685], [-1.58, 4.589, 29.656], [-0.0, 3.672, 30.314], [-0.0, 3.655, 27.029], [3.182, 1.828, 27.679], [3.183, 1.835, 29.65], [4.784, 0.921, 30.328], [4.783, 0.922, 27.015], [1.588, 4.596, 27.686], [1.58, 4.589, 29.657], [3.183, 3.678, 30.322], [3.182, 3.673, 27.012]]}, "run_times": ["r²SCAN+rVV10 relaxation of a strained layer in VASP, 2 runs (32 atoms): 1,700 to 1,926 s each on 16 vCPUs (AMD EPYC, Intel Xeon).", "r²SCAN and HSE06 levels of a strained layer in VASP, 2 runs (32 atoms): 2,232 to 2,285 s each on 16 vCPUs (AMD EPYC).", "r²SCAN levels of a strained layer, without and with spin–orbit coupling, in VASP, 2 runs (32 atoms): 618 to 686 s each on 16 vCPUs (AMD EPYC).", "r²SCAN relaxation of the superlattice in VASP, 2 runs (96 atoms): 1,713 to 1,770 s each on 60 vCPUs (AMD EPYC)."]}